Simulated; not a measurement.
{"formula": "Ca5Zn6", "space_group": "Cmmm", "property": "orbital make-up of the electronic states", "method": {"name": "r²SCAN, with Löwdin's projections of the states", "program": "our DFT code", "known_error": "In our tests on 61 crystals, our DFT code and VASP agreed within 0.05 eV on a centre and 1 point on a share nine times in ten, but another choice of orbitals often changes a share by 10 to 60% of itself, and typically moves a centre by 0.1 eV, or by 0.3 for an early metal's d and 0.7 for a metal's p."}, "notes": ["Our DFT code projects the states on free atoms' orbitals, made orthogonal by Löwdin's method, and our own script averages over energy, so counts and shares are approximate.", "A shell's centre is the mean energy of the middle 80% of its filled states, over all its element's atoms, and its marks are the means around their 10% and 90% points. Its count includes its share of the bonds, so a formally empty shell has one too.", "In our tests against measurement (in arXiv:1505.05245 and arXiv:2007.11150), r²SCAN put the d states of Zn and Cd 1.6 to 3.2 eV too high.", "Energies are from the Fermi level, and states are counted down to −17 eV. A shell may have gaps between its marks, so its centre is a mean and needn't be a level. Weight in a distant band can pull a mark far out, and the centre too.", "Densities of states are of both spins, and are converged to about 5%, except beside narrow peaks and in dips. Those at the Fermi level are averaged over about 0.1 eV, so beside a steep edge they take in its tail.", "The empty d shell of Ca is projected on for the shares, and not for the counts.", "The d shell of Ca is wide enough to take in part of the neighbours' states, so its weight at the Fermi level can be too high."], "caution": "Some of these results are doubtful; see the notes after them.", "structure": {"cell": {"a": 4.422, "b": 30.503, "c": 4.069}, "sites": [["Ca", "2a", 0, 0, 0], ["Ca", "4i", 0, 0.3838, 0], ["Ca", "4j", 0, 0.1947, 0.5], ["Zn", "4i", 0, 0.2727, 0], ["Zn", "4j", 0, 0.084, 0.5], ["Zn", "4j", 0, 0.4592, 0.5]], "relaxed_in": "r²SCAN", "starting_structure": "a calculated one from the Alexandria database"}, "values": {"filled_shells": {"Zn 3d": {"electrons_per_atom": 10.0, "centre_eV": -7.34, "lower_mark_eV": -7.7, "upper_mark_eV": -7.0}}, "states_at_the_fermi_level_per_eV_per_atom": 0.78, "mean_states_per_eV_per_atom_in_ranges_from_the_fermi_level": {"−1.5 to 0 eV": 0.5, "−0.3 to 0 eV": 0.71, "0 to 0.3 eV": 0.72, "0 to 1.5 eV": 0.68}, "shares_at_the_fermi_level_percent": {"Ca 3d": 47, "the rest": 52}, "states_at_the_fermi_level_per_eV_per_atom_of_its_element": {"Ca 3d": 0.81, "Zn 3d": 0.006}}, "ground_state": {"method": "r²SCAN", "program": "our DFT code", "energy_above_hull_meV_per_atom": 13, "magnetic_order": "none"}, "notes_on_the_results": {"notes": ["Within 1.5 eV of the Fermi level the density of states, per eV and atom and averaged over about 0.1 eV, is highest (0.81) at +1.20 eV. Within 1.5 eV of the Fermi level it is lowest (0.37) at −1.15 eV.", "The rest of the states lies in shells that aren't named, such as most elements' outer s, or in no orbital, as between the atoms. At the Fermi level it is so large that the named shells are a poor description. Most metals' empty p shells aren't projected on, so their neighbours' counts and shares take in part of that weight."]}, "run_times": {"this_property": ["Our DFT code, r²SCAN single point with density of states, 2 runs (11 atoms, 576 k-points, 3,600-point k-mesh for the density of states): 65 to 82 s each on 16 vCPUs (AMD EPYC).", "Of these, the runs added for the analysis of the shells (methods run: r²SCAN) used 22 vCPU-minutes.", "Of these, the runs added for the analysis of the Fermi level (methods run: r²SCAN) used 17 vCPU-minutes.", "A calculation may also rest on runs that weren't added for it."]}}